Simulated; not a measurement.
{"formula": "Ca8Cu2In", "space_group": "C2/m", "property": "optical response and colour of a metal", "method": {"name": "r²SCAN", "program": "dft", "known_error": "In our tests on 21 metals, its reflectance near 633 nm missed the measured one by 4 percentage points in the median, but by 19 to 28 in copper, TiN and AuAl₂, and in an earlier test by 38 in VN."}, "notes": ["The spectrum is that of independent particles, without local fields or spin–orbit coupling. The free electrons' damping isn't calculated, but taken as 0.1 eV. The transitions between bands are smeared by 0.1 eV, and their lifetimes, which would smooth peaks and dips, are left out.", "A reflectance is a flat surface's at normal incidence, and the colour is that of its mirror reflection in daylight. They and ε are means over polarisations. The film is free-standing and has that mean ε, and the sunlight is AM1.5G. The sphere is far smaller than the wavelength, and a value for a range is a mean over photon energy.", "The lowest plasmon is taken as the first energy at which ε₁ rises through zero with an ε₂ under 2, or under 5 if that zero is sharp. The strongest peak of energy loss can lie far higher. Over 8 eV ε₁ often grazes zero, so the plasmon can be many eV wide, and another zero could have counted. Its energy hasn't been tested against measurement."], "structure": {"cell": {"a": 9.323, "b": 13.698, "c": 5.672, "beta": 104.23}, "sites": [["Ca", "4g", 0, 0.2428, 0], ["Ca", "4i", 0.3748, 0, 0.1918], ["Ca", "8j", 0.1939, 0.1301, 0.5843], ["Cu", "4h", 0, 0.3169, 0.5], ["In", "2a", 0, 0, 0]], "relaxed_in": "r²SCAN", "starting_structure": "a calculated one from the Alexandria database"}, "values": {"unscreened_plasma_energy_of_free_electrons_eV": 2.36, "least_unscreened_plasma_energy_over_polarisations_eV": 2.16, "polarisation_of_plasmon_and_onset": "in the direction in which the crystal conducts best", "lowest_plasmon_eV": 9.6, "interband_onset_eV": null, "reflectance_percent": {"450 nm": 57, "550 nm": 64, "633 nm": 64, "650 nm": 65}, "permittivity_at_633_nm": {"ε1": -7.8, "ε2": 9.3}, "interband_ε2": {"0.5 eV": 86, "0.75 eV": 56, "1 eV": 35, "1.25 eV": 23, "1.5 eV": 16, "2 eV": 9.1, "3 eV": 3.6, "5 eV": 3.2}, "plasmonic_quality_−ε1/ε2_at_633_nm": 0.84, "colour_CIELAB": {"L*": 84, "a*": -2, "b*": 5, "C*": 6}, "sunlight_absorbed_by_an_opaque_piece_percent": 34, "daylight_through_a_10_nm_film_percent": 45, "width_of_hyperbolic_range_eV": 0.0, "absorption_of_a_small_sphere_in_water_um2_per_um3": {"400 to 700 nm": 47, "700 to 1350 nm": 5.7}, "mean_interband_ε2_from_800_to_2500_nm": 40}, "ground_state": {"method": "r²SCAN", "program": "dft", "energy_above_hull_meV_per_atom": 83, "magnetic_order": "none"}, "notes_on_the_results": {"notes": ["The free electrons' plasma energy is 2.36 eV (2.5 along b, 2.4 at 4° from a and 2.2 nearly perpendicular to the ab plane). The plasmon is given for light polarised in the direction in which the crystal conducts best. With the transitions between bands, the lowest plasmon lies at 9.60 eV, where that polarisation's ε₁ rises through zero and ε₂, with the free electrons' part, is 0.41.", "For light polarised in the direction in which the crystal conducts best, the ε₂ of the transitions between bands is already over 1 at 0.3 eV, the lowest energy that is looked at, so no onset is given. A clear window, in which it stays under 1 just above the plasmon, is looked for only where the plasmon lies under 5 eV.", "At 633 nm, depending on the polarisation, the reflectance runs from 60 to 68%, a contrast of 8 points.", "The absorption of a small sphere of it in water has no strong, clear peak between 0.5 and 5 eV, but rises to 101 μm² per μm³ by 5 eV. The sphere's plasmon needs ε₁ near −3.5 and a small ε₂.", "From 3.66 eV to 4.19 eV, ε₁ is negative for one polarisation and positive for another, and that is the widest of several such stretches. But to count as hyperbolic it has to be larger in size than ε₂ in both, and no such range is 0.05 eV wide. Within that stretch it comes nearest at 3.88 eV, where ε is −1.8 + 3.3i at 4° from c and 0.35 + 3.7i nearly perpendicular to the bc plane."]}, "run_times": {"this_property": ["r²SCAN single point with independent-particle optics (11 atoms, 200 k-points, 100-point k-mesh for the optics, 201 bands, k·p interpolation between the k-points): 42 s on 16 vCPUs (AMD EPYC)."]}}